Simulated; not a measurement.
{"formula": "TiCr2Si6", "space_group": "C222", "property": "electric field gradients and quadrupole couplings", "method": {"name": "r²SCAN", "program": "our DFT code", "known_error": "In our tests on 74 crystals, none a known magnet or with a U, 83 quadrupole couplings lay typically 10% from the measured ones, but small ones can be far off, and in four salts with nearly degenerate d orbitals Fe's Mössbauer splittings were mostly 1.6 to 3 times too large."}, "notes": ["The gradients are for atoms at rest. Vzz is the tensor's principal value of largest size. A coupling is the size of eQVzz/h, for the isotope's tabulated quadrupole moment Q (Stone, IAEA, INDC(NDS)-0833, 2021). A site's number counts its element's sites in the structure's order.", "The gradients are those of the magnetic state, whose order, uneven filling of the orbitals or slight distortion can give a site a gradient or an asymmetry that the structure's symmetry forbids. Where it makes a site's atoms differ, the largest is given. An NQR line leaves out the hyperfine field of that order, which would split it.", "The remaining notes are on the crystal's structure and ground state.", "r²SCAN puts the magnetic metals Cr, Fe and Co too low in energy beside many of their compounds, so one that has been made can seem unstable, most of all where that element is among its competing phases.", "r²SCAN can give a metal moments that are too large, or that the real one lacks, and can choose the wrong order."], "caution": "Some of these results are doubtful; see the notes after them.", "values": {"sites": {"Ti": {"Vzz_1e21_V_per_m2": -1.9, "asymmetry": 0.3, "Vzz_axis": "along a", "isotope": "49Ti", "quadrupole_coupling_size_MHz": 11.4, "highest_NQR_line_MHz": 2.42}, "Cr": {"Vzz_1e21_V_per_m2": 1.83, "asymmetry": 0.87, "isotope": "53Cr", "quadrupole_coupling_size_MHz": 6.63, "highest_NQR_line_MHz": 3.71}, "Si1": {"Vzz_1e21_V_per_m2": 1.42, "asymmetry": 0.48}, "Si2": {"Vzz_1e21_V_per_m2": -2.67, "asymmetry": 0.23}}}, "structure": {"cell": {"a": 4.531, "b": 7.785, "c": 6.354}, "sites": [["Ti", "2a", 0, 0, 0], ["Cr", "4k", 0.25, 0.25, 0.6619], ["Si", "4g", 0, 0.3368, 0], ["Si", "8l", 0.2443, 0.4165, 0.3366]], "relaxed_in": "r²SCAN", "starting_structure": "a calculated one from the Materials Project"}, "ground_state": {"method": "r²SCAN", "program": "our DFT code", "energy_above_hull_meV_per_atom": 73, "magnetic_order": "ferromagnetic", "kind_of_order_is_decided_in_this_method": false}, "repeats": [{"of": "a calculation of field gradients", "report": ["Electric field gradients at Ti, by VASP in r²SCAN, for the crystal at rest. Vzz is the tensor's principal value of largest size, in 10²¹ V/m², and η its asymmetry. C_Q is the size of eQVzz/h, for ⁴⁹Ti, which has spin 7/2 and Q = +247 mb. Every atom is held where it was in our DFT code's calculation of the field gradients.", "Ti: Vzz = −1.98 along a and η = 0.28, so ⁴⁹Ti has C_Q = 11.8 MHz and its highest NQR line at 2.52 MHz.", "Vzz at other sites: Cr +1.92 (with η = 0.89, so of unsure sign), Si1 +1.44, Si2 −2.75.", "In our tests in r²SCAN, gradients of over 10²¹ V/m² differed between the two codes by 2.5% in the median, and by 14% or more at one site in ten.", "The number of sites follows from the structure, which the repeat holds, so it isn't checked."]}], "notes_on_the_results": {"notes": ["At Cr, Si1 and Si2, a coarser mesh of k-points may change the gradient by up to a quarter, or by 0.04 × 10²¹ V/m² where it is small.", "Where the asymmetry is near 1, Vzz's sign and axis say little.", "The remaining notes are on the crystal's structure and ground state.", "The magnetic order is undecided, since the lowest states are too close to rank with confidence."]}, "run_times": {"this_property": ["Our DFT code, r²SCAN single point with electric field gradients, 2 runs (9 atoms, spin-polarised): 67 s (1,764 k-points) and 2.2 min (3,564 k-points) on 16 vCPUs (AMD EPYC)."]}}